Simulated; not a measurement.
{"formula": "AcOBr", "space_group": "P4/nmm", "property": "effective masses", "method": {"name": "r²SCAN without spin–orbit coupling or phonons, as the bare bands' conductivity masses, averaged over each edge's carriers at 300 K", "program": "The DFT code and BoltzTraP2 26.3.1", "known_error": "In our tests against HSE06 with spin–orbit coupling, r²SCAN's mean masses were 8% off for the electrons of 12 semiconductors and 13% off for the holes of nine, which were mostly too light."}, "notes": ["A carrier's mass is the harmonic mean over directions.", "The distance to the next band is the least at one k-point, among the states within 0.1 eV of the edge.", "Spin–orbit coupling on its heavy atoms can change the masses markedly.", "Spin–orbit coupling splits a degenerate valence top, and can make the holes' density-of-states mass lighter.", "The remaining notes are on the crystal's structure and ground state.", "The gap in r²SCAN is typically 20 to 30% too narrow, by our tests.", "With spin–orbit coupling a gap in r²SCAN is usually too narrow, so it needn't be nearer the real one than the gap without."], "values": {"electron_mass_mₑ": 0.51, "electron_masses_by_direction_mₑ": {"in the ab plane": 0.43, "along c": 0.82}, "electron_density_of_states_mass_mₑ": 0.53, "effective_density_of_conduction_states_at_300_K_per_cm3": 9.6e+18, "conduction_bottom_at": "Γ", "distance_to_the_next_conduction_band_eV": 0.58, "hole_mass_mₑ": 1.5, "hole_masses_by_direction_mₑ": {"in the ab plane": 1.4, "along c": 1.7}, "hole_density_of_states_mass_mₑ": 2.9, "effective_density_of_valence_states_at_300_K_per_cm3": 1.2e+20, "valence_top_at": "Γ", "distance_to_the_next_valence_band_eV": 0.0}, "structure": {"origin_choice": 2, "cell": {"a": 4.307, "c": 7.602}, "sites": [["Ac", "2c", 0.25, 0.25, 0.1642], ["O", "2a", 0.75, 0.25, 0], ["Br", "2c", 0.25, 0.25, 0.6363]], "relaxed_in": "r²SCAN", "starting_structure": "a measured one from the Crystallography Open Database"}, "ground_state": {"method": "r²SCAN", "program": "dft", "energy_above_hull_meV_per_atom": 0, "magnetic_order": "none"}, "notes_on_the_results": {"notes": ["Two bands meet at the valence top."]}, "run_times": {"this_property": ["r²SCAN single point with band energies, 4 runs (6 atoms, 64 k-points): from 8 s (bands at 50 k-points) to 20 s (bands at 251 k-points) on 4 vCPUs (AMD EPYC), summing to 56 s.", "r²SCAN single point with band energies, 2 runs (6 atoms, 64 k-points, bands at 320 k-points): 5 to 7 s each on 16 vCPUs (AMD EPYC).", "BoltzTraP2, band interpolation and Boltzmann transport (6 atoms, 4 bands, 574 irreducible k-points): 22 s on 4 vCPUs (AMD EPYC).", "Together these used 8.4 vCPU-minutes."]}}